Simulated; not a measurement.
{"formula": "NaLi6BiO6", "space_group": "R-3m", "property": "relaxed structure and formation energy", "method": {"name": "r²SCAN", "program": "dft", "known_error": "On oxides and halides in our tests, it missed measured formation enthalpies by 0.07 eV per atom and volumes by 1% on average. Its competing phases and elements may have used any of our builds. Put on one zero, their energies agreed within 0.13 meV per atom in nine of ten, but about one magnetic run in fifty ended in another state."}, "notes": ["A learned potential took the relaxation's first steps, and DFT finished it. No distortion of lower symmetry was looked for, except any that an order of spins or orbitals brings, so the crystal may be unstable against one.", "The values with spin–orbit coupling rest on a further run, with no atom moved. All the others leave it out. In our tests on four compounds of Pb, formation energies lay 0.12 eV per atom below measured enthalpies on average without the coupling, and 0.03 below with it.", "The hull is built from a list of measured and predicted phases of these elements, in the same method. Most of those were relaxed by a learned potential and then loosely by DFT, which in a few left the potential's cell as it was.", "Without spin–orbit coupling, which lowers free atoms of Tl, Pb, Bi and Po, the cohesive energy is too high.", "The formation energy is relative to bcc Na, bcc Li, rhombohedral Bi and O₂ molecules.", "Our list of phases has no other structure of this formula, so none was compared.", "The gap in r²SCAN is typically 20 to 30% too narrow, by our tests."], "structure": {"cell": {"a": 8.342, "c": 7.241}, "sites": [["Na", "3a", 0, 0, 0], ["Li", "18g", 0.3456, 0, 0.5], ["Bi", "3b", 0, 0, 0.5], ["O", "18h", 0.1238, 0.8762, 0.6569]], "relaxed_in": "r²SCAN", "before_relaxation": {"source": "a calculated one, made by putting other elements into a structure from the Materials Project or the Crystallography Open Database and relaxing it with the learned potential PET-OMat", "space_group": "R-3m", "cell": {"a": 8.458, "c": 7.331}, "sites": [["Na", "3a", 0, 0, 0], ["Li", "18g", 0.3447, 0, 0.5], ["Bi", "3b", 0, 0, 0.5], ["O", "18h", 0.1249, 0.8751, 0.6571]]}}, "values": {"formation_energy_eV_per_atom": -1.798, "energy_above_hull_meV_per_atom": 0, "cohesive_energy_eV_per_atom": 3.93, "band_gap_eV": 2.17, "gap_is_direct": true, "least_direct_gap_eV": 2.17, "density_g_per_cm3": 4.22, "volume_Å3_per_atom": 10.39, "magnetic_order": "none", "formation_energy_with_spin_orbit_eV_per_atom": -1.765, "band_gap_with_spin_orbit_eV": 2.2, "least_direct_gap_with_spin_orbit_eV": 2.2, "dimensions_of_bonding": 3, "is_polar": false, "nearest_neighbours_Å": {"Li–O": 1.92, "Bi–O": 2.12, "Na–Li": 2.99}, "neighbours": {"Na": "12 Li at 2.99 Å and 12 O (6 at 3.03 and 6 at 3.06 Å) [distorted NaO₁₂ icosahedron]", "Li": "4 O (2 at 1.92 and 2 at 1.97 Å), 5 Li (2 at 2.42, 1 at 2.58 and 2 at 2.88 Å), 1 Bi at 2.88 Å and 2 Na at 2.99 Å", "Bi": "6 O at 2.12 Å [BiO₆ octahedron, angles 86 to 94°]", "O": "4 Li (2 at 1.92 and 2 at 1.97 Å), 1 Bi at 2.12 Å and 2 Na at 3.03 and 3.06 Å"}, "shortest_distances_of_other_pairs_Å": {"Na–Bi": 3.62}, "lowest_mixture_of_other_formulas": [{"formula": "Li7BiO6", "space_group": "P1", "share_of_atoms": 0.667, "formation_energy_eV_per_atom": -1.826, "structure_is_from": "the Materials Project"}, {"formula": "Na3BiO4", "space_group": "P2/c", "share_of_atoms": 0.191, "formation_energy_eV_per_atom": -1.527, "structure_is_from": "the Materials Project"}, {"formula": "Li2O", "space_group": "Fm-3m", "share_of_atoms": 0.143, "formation_energy_eV_per_atom": -1.982, "structure_is_from": "the Materials Project"}], "energy_above_that_mixture_meV_per_atom": -6}, "notes_on_the_results": {"notes": ["Through its 12 O, Na shares faces with 12 Li and 2 Bi, edges with 6 Na, and corners with 12 Li and 6 Bi. Through its 4 O, Li shares faces with 2 Na, edges with 3 Li and 1 Bi, and corners with 2 Na, 6 Li (Li–O–Li 94 to 140°) and 2 Bi. Through its 6 O, Bi shares faces with 2 Na, edges with 6 Li, and corners with 6 Na and 12 Li.", "The relaxed crystal is itself among the listed phases, one built by analogy with a form of KLi₆BiO₆.", "No moments survive from a start with parallel spins.", "The band gap is direct, at Γ."]}, "run_times": {"relaxation_and_ground_state": ["The learned potential PET-MAD, first guess at the structure, which DFT may not use (14 atoms): 11 s on 4 vCPUs (AMD EPYC).", "r²SCAN single point, 3 runs (14 atoms): from 6 s (54 k-points) to 12 s (7×7×7 k-mesh) on 4 vCPUs, summing to 27 s.", "r²SCAN relaxation (14 atoms, 80 k-points, 5 steps): 9 s on 4 vCPUs (AMD EPYC).", "r²SCAN single point with band energies, 2 runs (14 atoms, 80 k-points): 12 s (bands at 64 k-points) and 15 s (bands at 19 k-points) on 4 vCPUs.", "r²SCAN+SOC single point with band energies (14 atoms, 54 k-points, bands at 8 k-points): 20 s on 4 vCPUs (Intel Xeon).", "Together these used 6.3 vCPU-minutes."]}}